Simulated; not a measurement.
{"molecule": "TaCl4(OCH2CF3)", "what": "How tetrachloro(2,2,2-trifluoroethoxo)tantalum ionises, takes up an electron and breaks into ions, in the gas", "formula": "C2H2Cl4F3OTa", "ligands": {"OCH2CF3": "2,2,2-trifluoroethoxo"}, "about": "Each species is calculated as one molecule in vacuum, in its lowest form found. Molecules are chosen to fill series, and some have never been made.", "series": ["The ions of TaCl4X, in the gas", "Ions by the loss of Cl from TaCl4X, in the gas", "Ions by the loss of X from TaCl4X, in the gas"], "method": {"program": "PySCF 2.15.1, with density fitting. Our own code converges most of its orbitals, by direct minimisation, moves the atoms, and does some of its sums in a faster order.", "structures": "Relaxed in ωB97X-D3(BJ) and def2-TZVP (def2-SVP on C and H past 12 atoms), with core potentials beyond Kr, and with diffuse s and p functions for an anion. Differences of its forces gave the harmonic vibrations. Hirshfeld's charges and spins rest on spherical, spin-restricted Hartree–Fock atoms in their ground configurations, with fractional fillings.", "search": "A neutral's shapes, conformers and spins were searched with the learned potential OrbMol-v2, and then with DFT. Each ion was relaxed in its likely spins, first in def2-SVP, from the neutral's structure, from forms that the potential proposed and, with up to 8 atoms, from stretched and bent ones. It's the lowest form that any start reached, even if its bonds changed. Other isomers weren't searched for, and may lie lower.", "energies": "Differences of single points on those structures, with all electrons and scalar relativity (X2C), in x2c-TZVPPall with diffuse s, p and d functions (on H, x2c-TZVPall with a diffuse s). Each electronic state is the lowest found in ωB97X-D3(BJ), and the other methods start from it. Open shells are unrestricted, and so is a singlet where that was found to lower it. The main method is ωB97M-V, whose VV10 term is added after convergence, and B2GP-PLYP is a double hybrid. Each species has the spin that is lowest in ωB97M-V, unless all three other functionals put another lower. PBE0, and r²SCAN more so, tend to spread a hole or an extra electron too widely, which makes such ions too stable. An anion counts only if it holds its electron, in ωB97M-V and at its own structure, since the energy of one that doesn't depends on the basis.", "shared_terms": "Every method's value includes the same spin–orbit shift, from two-component X2C with Boettger's screening, in a split-valence basis, with 30% exact and 70% non-collinear Slater exchange, whose spin part is scaled where a transition metal's spin would otherwise change. In tests that scaling itself lowered a state by up to 0.14 eV (2% of an ionisation energy), and which states had it isn't recorded. The shift can also miss much of a degenerate level's lowering, which matters most in small radicals of heavy metals. Adiabatic values and thresholds are for 0 K, with the same unscaled zero-point energies. Vertical ones have none. An affinity is positive where the anion lies below the neutral.", "neutrals_whose_search_was_refined_in_PBE0-D3(BJ)_in_dft": ["TaCl4(OCH2CF3)", "TaCl4", "OCH2CF3"]}, "checks_against_measurements": ["On 24 measured vertical ionisation energies of transition metals' compounds (d⁰ and d¹⁰ halides and oxides, metallocenes and two carbonyls), ωB97M-V is off by a mean of 0.22 eV (2.3%), which passes the limit of 5% that was set beforehand, as do its trends. It had no case like this one, so this counts as unchecked.", "On 23 measured adiabatic ionisation energies of transition metals' compounds (small oxides, carbonyls, Cp compounds and three monofluorides), ωB97M-V is off by a mean of 0.22 eV (2.9%), which passes the limit of 5% that was set beforehand, as do its trends. It had no case like this one, so this counts as unchecked.", "On 36 measured adiabatic electron affinities of transition metals' compounds (mostly oxides and carbonyls, with only two halides), ωB97M-V is off by a mean of 0.20 eV (9.8%), which passes the limit of 12% that was set beforehand, as do its trends. It had no case like this one, so this counts as unchecked.", "On 14 measured vertical detachment energies (two thirds of them of metal halides' closed-shell anions), ωB97M-V is off by a mean of 0.13 eV (2.7%), but that is too few to judge. It gave no value for 1 more. Its mean signed error is -2.0%, and its largest is 0.22 eV. Its differences between related molecules are 17% off, and 5 of the 5 that are clearly not zero have the right sign. The other methods' mean errors are PBE0-D3(BJ) 11.1% on 14, r²SCAN-D4 15.0% on 14, B2GP-PLYP-D3(BJ) 5.4% on 14, CCSD(T) 1.2% on 14.", "On 16 measured thresholds of dissociative ionisation (of halomethanes, three hydrides and three carbonyls), ωB97M-V is off by a mean of 0.25 eV (2.1%), which passes the limit of 3% that was set beforehand, as do its trends. It had no case like this one, so this counts as unchecked.", "Vertical affinities and the other thresholds have no check of their own."], "check_of_the_search": "120 of these molecules, of up to 25 atoms, were drawn at random and calculated again from other starts, with twice the search. Of 63 main-group ones, 59 kept their ionisation energies and adiabatic affinity within 0.05 eV (about 0.5% of an ionisation energy), and in 1 a value changed by over 0.2 eV or only one search found the ion. Of 57 with a transition metal, 54 kept their ionisation energies and adiabatic affinity within 0.05 eV (about 0.5% of an ionisation energy), and in none a value changed by over 0.2 eV or only one search found the ion.", "check_in_a_second_code": "Psi4 1.11 repeated ωB97M-V's single points for 56 small molecules drawn at random, from its own first guess and with no search for the electronic state. Of 99 adiabatic ionisation energies and affinities, 88 agree within 0.02 eV (about 0.2% of an ionisation energy, or 1% of an affinity), and 9 differ by over 0.1 eV. In 8 of those Psi4's total energies are the higher, as they would be if it stopped in a higher state. The median difference is 0.3 meV. ", "doubts": ["Some of these results are doubtful; see the notes after them."], "ionisation": {"vertical_ionisation_energy": {"eV": {"ωB97M-V": 11.07, "PBE0-D3(BJ)": 10.73, "r²SCAN-D4": 10.42, "B2GP-PLYP-D3(BJ)": 10.98}, "agreement": "They agree on its sign, and span 0.65 eV (6% of ωB97M-V's).", "of_which_eV": {"spin–orbit": -0.01}}, "adiabatic_ionisation_energy": {"the_ion_is": "rearranged", "eV": {"ωB97M-V": 9.93, "PBE0-D3(BJ)": 9.82, "r²SCAN-D4": 9.71, "B2GP-PLYP-D3(BJ)": 9.92}, "agreement": "They agree on its sign, and span 0.22 eV (2% of ωB97M-V's).", "of_which_eV": {"zero-point": 0.01, "spin–orbit": -0.01}}, "the_ion's_relaxation_from_the_neutral's_structure_in_ωB97M-V_eV": -1.15, "the_orbital_that_is_emptied_in_ωB97M-V": {"percent_on": {"Cl 3p": 99}, "rms_radius_Å": 2.0, "without_that_electron_it_is_a": "doublet"}, "notes": ["TaCl4(OCH2CF3)⁺ has 1 new Ta–F contact at a bonding distance (2.52 Å).", "A spectrum is unlikely to show the adiabatic value, since that form is so unlike the neutral, and a barrier may lie between them.", "In the search's def2-SVP, the lowest form with the neutral's bonds is a doublet 0.1 eV higher, which may not be a minimum."]}, "attachment": {"vertical_electron_affinity": {"eV": {"ωB97M-V": 1.76, "PBE0-D3(BJ)": 1.6, "r²SCAN-D4": 1.43, "B2GP-PLYP-D3(BJ)": 1.49}, "agreement": "They agree on its sign, and span 0.33 eV (19% of ωB97M-V's).", "of_which_eV": {"spin–orbit": 0.13}}, "adiabatic_electron_affinity": {"eV": {"ωB97M-V": 2.54, "PBE0-D3(BJ)": 2.31, "r²SCAN-D4": 2.14, "B2GP-PLYP-D3(BJ)": 2.26}, "agreement": "They agree on its sign, and span 0.40 eV (16% of ωB97M-V's).", "of_which_eV": {"zero-point": 0.04, "spin–orbit": 0.04}}, "anion's_vertical_detachment_energy": {"eV": {"ωB97M-V": 2.91, "PBE0-D3(BJ)": 2.68, "r²SCAN-D4": 2.48, "B2GP-PLYP-D3(BJ)": 2.6}, "agreement": "They agree on its sign, and span 0.43 eV (15% of ωB97M-V's).", "of_which_eV": {"spin–orbit": 0.06}}, "the_ion's_relaxation_from_the_neutral's_structure_in_ωB97M-V_eV": -0.83, "the_extra_electron's_orbital_in_the_relaxed_anion_in_ωB97M-V": {"percent_on": {"Ta 5d": 68, "Cl 3p": 25, "beyond the free atoms' filled and partly filled shells": 7}, "rms_radius_Å": 1.7, "without_that_electron_it_is_a": "singlet"}}, "breaking": {"a_threshold_is": "The least energy that an electron has to bring, for two parts at rest in their lowest forms. An ion can appear later than that, since no barrier or rate of breaking is calculated, and attachment happens only at the molecule's resonances, which aren't calculated either. A negative threshold means that the step gives out energy. To break a bond into neutrals or an ion pair, an electron usually has to excite the molecule first, which can take several eV more than the energy given. Only the breaks that are listed were calculated, and another, such as one within a ligand or the loss of H2 or HX, may need less.", "breaks": [{"parts": [{"species": "TaCl3(OCH2CF3)", "name": "trichloro(2,2,2-trifluoroethoxo)tantalum", "spins": {"TaCl3(OCH2CF3)": "doublet", "TaCl3(OCH2CF3)⁺": "singlet", "TaCl3(OCH2CF3)⁻": "singlet"}, "in_ωB97M-V_eV": {"adiabatic ionisation energy": 6.76, "adiabatic electron affinity": 1.93}}, {"species": "Cl", "name": "chlorine atom", "spins": {"Cl": "doublet", "Cl⁺": "triplet", "Cl⁻": "singlet"}, "in_ωB97M-V_eV": {"adiabatic ionisation energy": 12.99, "adiabatic electron affinity": 3.59}}], "thresholds": [{"bond dissociation energy at 0 K": "TaCl4(OCH2CF3) → TaCl3(OCH2CF3) + Cl", "eV": {"ωB97M-V": 3.77, "PBE0-D3(BJ)": 3.87, "r²SCAN-D4": 4.0, "B2GP-PLYP-D3(BJ)": 3.97}, "agreement": "They agree on its sign, and span 0.23 eV (6% of ωB97M-V's).", "of_which_eV": {"zero-point": -0.06, "spin–orbit": -0.07}}, {"dissociative ionisation": "e⁻ + TaCl4(OCH2CF3) → TaCl3(OCH2CF3)⁺ + Cl + 2 e⁻", "eV": {"ωB97M-V": 10.54, "PBE0-D3(BJ)": 10.53, "r²SCAN-D4": 10.56, "B2GP-PLYP-D3(BJ)": 10.52}, "agreement": "They agree on its sign, and span 0.04 eV (0% of ωB97M-V's).", "of_which_eV": {"zero-point": -0.03, "spin–orbit": -0.07}, "dissociation_energy_of_TaCl4(OCH2CF3)⁺_into_these_in_ωB97M-V_eV": 0.61}, {"dissociative ionisation": "e⁻ + TaCl4(OCH2CF3) → TaCl3(OCH2CF3) + Cl⁺ + 2 e⁻", "eV": {"ωB97M-V": 16.76, "PBE0-D3(BJ)": 16.84, "r²SCAN-D4": 17.03, "B2GP-PLYP-D3(BJ)": 16.86}, "agreement": "They agree on its sign, and span 0.27 eV (2% of ωB97M-V's).", "of_which_eV": {"zero-point": -0.06, "spin–orbit": -0.05}, "dissociation_energy_of_TaCl4(OCH2CF3)⁺_into_these_in_ωB97M-V_eV": 6.83}, {"dissociative attachment": "e⁻ + TaCl4(OCH2CF3) → TaCl3(OCH2CF3)⁻ + Cl", "eV": {"ωB97M-V": 1.84, "PBE0-D3(BJ)": 2.16, "r²SCAN-D4": 2.29, "B2GP-PLYP-D3(BJ)": 2.19}, "agreement": "They agree on its sign, and span 0.45 eV (24% of ωB97M-V's).", "of_which_eV": {"zero-point": -0.08, "spin–orbit": -0.12}, "dissociation_energy_of_TaCl4(OCH2CF3)⁻_into_these_in_ωB97M-V_eV": 4.38}, {"dissociative attachment": "e⁻ + TaCl4(OCH2CF3) → TaCl3(OCH2CF3) + Cl⁻", "eV": {"ωB97M-V": 0.19, "PBE0-D3(BJ)": 0.35, "r²SCAN-D4": 0.43, "B2GP-PLYP-D3(BJ)": 0.47}, "agreement": "They agree on its sign, and span 0.28 eV (147% of ωB97M-V's).", "of_which_eV": {"zero-point": -0.06, "spin–orbit": -0.03}, "dissociation_energy_of_TaCl4(OCH2CF3)⁻_into_these_in_ωB97M-V_eV": 2.73}, {"ion pair": "e⁻ + TaCl4(OCH2CF3) → TaCl3(OCH2CF3)⁺ + Cl⁻ + e⁻", "eV": {"ωB97M-V": 6.95, "PBE0-D3(BJ)": 7.01, "r²SCAN-D4": 6.99, "B2GP-PLYP-D3(BJ)": 7.01}, "agreement": "They agree on its sign, and span 0.06 eV (1% of ωB97M-V's).", "of_which_eV": {"zero-point": -0.03, "spin–orbit": -0.03}}]}, {"parts": [{"species": "TaCl4", "name": "tantalum tetrachloride", "spins": {"TaCl4": "doublet", "TaCl4⁺": "singlet", "TaCl4⁻": "triplet"}, "in_ωB97M-V_eV": {"adiabatic ionisation energy": 7.26, "adiabatic electron affinity": 1.92}}, {"species": "OCH2CF3", "name": "2,2,2-trifluoroethoxyl radical", "spins": {"OCH2CF3": "doublet", "OCH2CF3⁺": "singlet", "OCH2CF3⁻": "singlet"}, "in_ωB97M-V_eV": {"adiabatic ionisation energy, to OCH2CF3⁺ (rearranged)": 7.79, "adiabatic electron affinity": 2.45}, "notes": ["OCH2CF3⁺ has 1 stretched or broken C–C bond (2.43 Å) and 1 new O–C contact at a bonding distance (1.54 Å).", "In the search's def2-SVP, the lowest form with the neutral's bonds is a triplet 3.2 eV higher, which may not be a minimum."]}], "thresholds": [{"bond dissociation energy at 0 K": "TaCl4(OCH2CF3) → TaCl4 + OCH2CF3", "eV": {"ωB97M-V": 3.92, "PBE0-D3(BJ)": 3.89, "r²SCAN-D4": 3.99, "B2GP-PLYP-D3(BJ)": 4.22}, "agreement": "They agree on its sign, and span 0.33 eV (8% of ωB97M-V's).", "of_which_eV": {"zero-point": -0.14, "spin–orbit": 0.0}}, {"dissociative ionisation": "e⁻ + TaCl4(OCH2CF3) → TaCl4⁺ + OCH2CF3 + 2 e⁻", "eV": {"ωB97M-V": 11.18, "PBE0-D3(BJ)": 11.02, "r²SCAN-D4": 11.01, "B2GP-PLYP-D3(BJ)": 11.25}, "agreement": "They agree on its sign, and span 0.24 eV (2% of ωB97M-V's).", "of_which_eV": {"zero-point": -0.12, "spin–orbit": 0.01}, "dissociation_energy_of_TaCl4(OCH2CF3)⁺_into_these_in_ωB97M-V_eV": 1.25}, {"dissociative ionisation": "e⁻ + TaCl4(OCH2CF3) → TaCl4 + OCH2CF3⁺ (rearranged) + 2 e⁻", "eV": {"ωB97M-V": 11.71, "PBE0-D3(BJ)": 11.84, "r²SCAN-D4": 11.94, "B2GP-PLYP-D3(BJ)": 12.02}, "agreement": "They agree on its sign, and span 0.31 eV (3% of ωB97M-V's).", "of_which_eV": {"zero-point": -0.07, "spin–orbit": 0.0}, "dissociation_energy_of_TaCl4(OCH2CF3)⁺_into_these_in_ωB97M-V_eV": 1.78}, {"dissociative attachment": "e⁻ + TaCl4(OCH2CF3) → TaCl4⁻ + OCH2CF3", "eV": {"ωB97M-V": 2.0, "PBE0-D3(BJ)": 2.1, "r²SCAN-D4": 2.29, "B2GP-PLYP-D3(BJ)": 2.48}, "agreement": "They agree on its sign, and span 0.48 eV (24% of ωB97M-V's).", "of_which_eV": {"zero-point": -0.18, "spin–orbit": -0.03}, "dissociation_energy_of_TaCl4(OCH2CF3)⁻_into_these_in_ωB97M-V_eV": 4.54}, {"dissociative attachment": "e⁻ + TaCl4(OCH2CF3) → TaCl4 + OCH2CF3⁻", "eV": {"ωB97M-V": 1.47, "PBE0-D3(BJ)": 1.55, "r²SCAN-D4": 1.63, "B2GP-PLYP-D3(BJ)": 1.73}, "agreement": "They agree on its sign, and span 0.26 eV (18% of ωB97M-V's).", "of_which_eV": {"zero-point": -0.16, "spin–orbit": 0.0}, "dissociation_energy_of_TaCl4(OCH2CF3)⁻_into_these_in_ωB97M-V_eV": 4.01}, {"ion pair": "e⁻ + TaCl4(OCH2CF3) → TaCl4⁺ + OCH2CF3⁻ + e⁻", "eV": {"ωB97M-V": 8.72, "PBE0-D3(BJ)": 8.69, "r²SCAN-D4": 8.65, "B2GP-PLYP-D3(BJ)": 8.76}, "agreement": "They agree on its sign, and span 0.11 eV (1% of ωB97M-V's).", "of_which_eV": {"zero-point": -0.13, "spin–orbit": 0.01}}]}], "notes": ["In ωB97M-V the lowest dissociative ionisation here is e⁻ + TaCl4(OCH2CF3) → TaCl3(OCH2CF3)⁺ + Cl + 2 e⁻, at 10.54 eV. It's the lowest in the other methods too.", "In ωB97M-V the lowest dissociative attachment here is e⁻ + TaCl4(OCH2CF3) → TaCl3(OCH2CF3) + Cl⁻, at 0.19 eV. It's the lowest in the other methods too."]}, "structures": [{"species": "TaCl4(OCH2CF3)", "spin": "singlet", "in_ωB97X-D3(BJ)": {"parts": [{"part": "Ta", "count": 1, "Hirshfeld_charge_e": 0.65}, {"part": "Cl", "count": 1, "distances_Å": {"Ta–Cl": 2.322}, "Hirshfeld_charge_e": -0.18}, {"part": "Cl", "count": 1, "distances_Å": {"Ta–Cl": 2.307}, "Hirshfeld_charge_e": -0.14}, {"part": "Cl", "count": 2, "distances_Å": {"Ta–Cl": 2.272}, "Hirshfeld_charge_e": -0.11}, {"part": "OCH2CF3", "count": 1, "distances_Å": {"Ta–O": 1.869}, "Hirshfeld_charge_e": -0.11}], "angles_degrees": {"Cl–Ta–Cl": [87, 91, 92, 116, 121, 123], "Cl–Ta–O": [85, 92, 93, 172]}, "zero_point_energy_eV": 1.46, "atoms_Å": "Ta 0.000 0.000 0.000; Cl 0.419 -2.282 0.097; Cl -1.453 -0.460 -1.732; Cl 2.205 0.443 -0.324; Cl -0.720 0.051 2.155; F 0.995 4.046 -1.090; C 0.032 3.516 -1.861; F -0.527 4.510 -2.574; F 0.617 2.663 -2.720; C -1.039 2.817 -1.029; O -0.471 1.785 -0.293; H -1.800 2.414 -1.719; H -1.498 3.559 -0.357"}}, {"species": "TaCl4(OCH2CF3)⁺", "spin": "doublet", "⟨S²⟩_in_ωB97M-V": 0.76, "starts_relaxed": {"by the learned potential": 26, "by DFT": 3}, "in_ωB97X-D3(BJ)": {"parts": [{"part": "Ta", "count": 1, "Hirshfeld_charge_e": 0.67, "Hirshfeld_spin": 0.01}, {"part": "Cl", "count": 1, "distances_Å": {"Ta–Cl": 2.404}, "Hirshfeld_charge_e": 0.1, "Hirshfeld_spin": 0.51}, {"part": "Cl", "count": 1, "distances_Å": {"Ta–Cl": 2.21}, "Hirshfeld_charge_e": 0.03, "Hirshfeld_spin": 0.0}, {"part": "Cl", "count": 1, "distances_Å": {"Ta–Cl": 2.24}, "Hirshfeld_charge_e": -0.03, "Hirshfeld_spin": 0.0}, {"part": "Cl", "count": 1, "distances_Å": {"Ta–Cl": 2.431}, "Hirshfeld_charge_e": 0.07, "Hirshfeld_spin": 0.48}, {"part": "OCH2CF3", "count": 1, "distances_Å": {"Ta–O": 1.84}, "Hirshfeld_charge_e": 0.17, "Hirshfeld_spin": 0.0}], "angles_degrees": {"Cl–Ta–Cl": [63, 90, 99, 103, 107, 150], "Cl–Ta–O": [92, 103, 104, 143]}, "zero_point_energy_eV": 1.467, "atoms_Å": "Ta 0.000 0.000 0.000; Cl 0.541 -0.513 2.285; Cl -1.081 -1.750 -0.809; Cl 2.118 -0.411 -0.604; Cl -1.614 0.689 1.683; F 0.955 2.202 0.765; C 0.839 3.161 -0.259; F 0.755 4.340 0.318; F 1.953 3.071 -0.968; C -0.414 2.796 -1.059; O -0.476 1.382 -1.118; H -0.348 3.208 -2.076; H -1.305 3.185 -0.545"}}, {"species": "TaCl4(OCH2CF3)⁻", "spin": "doublet", "⟨S²⟩_in_ωB97M-V": 0.75, "starts_relaxed": {"by the learned potential": 26, "by DFT": 3}, "in_ωB97X-D3(BJ)": {"parts": [{"part": "Ta", "count": 1, "Hirshfeld_charge_e": 0.48, "Hirshfeld_spin": 0.78}, {"part": "Cl", "count": 2, "distances_Å": {"Ta–Cl": 2.346}, "Hirshfeld_charge_e": -0.27, "Hirshfeld_spin": 0.04}, {"part": "Cl", "count": 1, "distances_Å": {"Ta–Cl": 2.408}, "Hirshfeld_charge_e": -0.34, "Hirshfeld_spin": 0.07}, {"part": "Cl", "count": 1, "distances_Å": {"Ta–Cl": 2.434}, "Hirshfeld_charge_e": -0.33, "Hirshfeld_spin": 0.06}, {"part": "OCH2CF3", "count": 1, "distances_Å": {"Ta–O": 1.9}, "Hirshfeld_charge_e": -0.27, "Hirshfeld_spin": 0.0}], "angles_degrees": {"Cl–Ta–Cl": [90, 91, 115, 178], "Cl–Ta–O": [87, 91, 121, 124]}, "zero_point_energy_eV": 1.423, "atoms_Å": "Ta 0.000 0.000 0.000; Cl 1.776 0.697 -1.366; Cl 0.308 1.904 1.441; Cl 0.600 -1.470 1.729; Cl -0.392 -1.899 -1.472; F -4.035 2.164 -0.821; C -3.693 1.130 -1.613; F -4.843 0.649 -2.153; F -2.955 1.624 -2.622; C -2.982 0.017 -0.857; O -1.815 0.485 -0.280; H -2.778 -0.800 -1.570; H -3.684 -0.346 -0.086"}}], "notes_on_the_results": {"doubts": ["ωB97M-V lies 0.32 eV outside the other functionals' range for e⁻ + TaCl4(OCH2CF3) → TaCl3(OCH2CF3)⁻ + Cl, so the main value is unsure. In smaller compounds of transition metals where it did so, CCSD(T) usually lay towards the others.", "In ωB97M-V, TaCl3(OCH2CF3)⁻ is a mixture of spins (⟨S²⟩ is 0.19, against 0.00 for a pure singlet), and no energy is corrected for that.", "The singlet of TaCl4⁻ lies too close to its triplet to be sure of its spin."]}, "run_times": ["ωB97X-D3(BJ) relaxations of a neutral species, with its vibrations, and its single points in four functionals and with spin–orbit coupling, and its ions at that structure, its Hartree–Fock orbitals and its dipole in small fields, in PySCF, 2 runs (12 to 13 atoms): 1,611 to 2,260 s each on 16 vCPUs (AMD EPYC, Intel Xeon).", "search over the ions' shapes, conformers and spins, with the learned potential OrbMol-v2, 4 runs (5 to 13 atoms): 27 to 82 s each on 4 vCPUs (AMD EPYC).", "ωB97X-D3(BJ) relaxations of a cation, with its vibrations, and its single points in four functionals and with spin–orbit coupling, in PySCF, 2 runs (12 to 13 atoms): 1,043 to 2,358 s each on 16 vCPUs (AMD EPYC).", "ωB97X-D3(BJ) relaxations of an anion, with its vibrations, and its single points in four functionals and with spin–orbit coupling, in PySCF, 2 runs (12 to 13 atoms): 1,695 to 3,185 s each on 16 vCPUs (AMD EPYC, Intel Xeon).", "search over shapes, conformers and spins, with the learned potential OrbMol-v2 (12 atoms): 35 s on 4 vCPUs (AMD EPYC).", "ωB97X-D3(BJ) relaxations of a neutral species, with its vibrations, and its single points in four functionals and with spin–orbit coupling, and its ions at that structure, its Hartree–Fock orbitals and its dipole in small fields, in PySCF, 2 runs (1 to 8 atoms): 20 to 949 s each on 4 vCPUs (AMD EPYC).", "ωB97X-D3(BJ) relaxations of a cation, with its vibrations, and its single points in four functionals and with spin–orbit coupling, in PySCF, 2 runs (1 to 8 atoms): 14 to 847 s each on 4 vCPUs (AMD EPYC).", "ωB97X-D3(BJ) relaxations of an anion, with its vibrations, and its single points in four functionals and with spin–orbit coupling, in PySCF, 2 runs (1 to 8 atoms): 13 to 713 s each on 4 vCPUs (AMD EPYC).", "ωB97X-D3(BJ) relaxations of a neutral species, with its vibrations, and its single points in four functionals and with spin–orbit coupling, and its ions at that structure, its Hartree–Fock orbitals and its dipole in small fields, in PySCF (5 atoms): 790 s on 8 vCPUs (AMD EPYC).", "ωB97X-D3(BJ) relaxations of a cation, with its vibrations, and its single points in four functionals and with spin–orbit coupling, in PySCF (5 atoms): 286 s on 8 vCPUs (AMD EPYC).", "ωB97X-D3(BJ) relaxations of an anion, with its vibrations, and its single points in four functionals and with spin–orbit coupling, in PySCF (5 atoms): 1,325 s on 8 vCPUs (AMD EPYC)."]}